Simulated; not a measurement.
{"formula": "La5O2NS4", "space_group": "C2/m", "property": "Bader charges", "method": {"name": "r²SCAN, with Bader's analysis of the density", "program": "our DFT code", "known_error": "In our tests on over 100 crystals, our DFT code's and VASP's mean charges of an element differed by 0.01 e in the median, and by about 0.3 e at most, in perchlorates, where our DFT code's match a calculation with all the electrons."}, "notes": ["Sites are numbered by element in the order of the structure's list, and are given only where an element's atoms differ by 0.05 e or more.", "A Bader charge is not an oxidation state: in a salt it's usually smaller, and in an alloy it also counts how the atoms share the space.", "Our own script averages the atoms' charges, and gives any maximum of the density on a bond between two like atoms of a non-metal or metalloid to those atoms.", "The remaining notes are on the crystal's structure and ground state.", "The gap in r²SCAN is typically 20 to 30% too narrow, by our tests."], "values": {"mean_charges_e": {"La": 1.96, "O": -1.36, "N": -1.71, "S": -1.34}, "charges_of_unlike_sites_e": {"La1": 2.05, "La2": 1.83, "La3": 1.94, "La4": 1.92, "La5": 2.06, "S1": -1.36, "S2": -1.35, "S3": -1.3, "S4": -1.36}, "mean_basin_volumes_Å3": {"La": 20.6, "O": 14.4, "N": 18.4, "S": 29.1}}, "structure": {"cell": {"a": 15.785, "b": 4.097, "c": 16.789, "beta": 101.03}, "sites": [["La", "4i", 0.0165, 0, 0.1673], ["La", "4i", 0.0777, 0, 0.5933], ["La", "4i", 0.2666, 0, 0.2064], ["La", "4i", 0.3591, 0, 0.5859], ["La", "4i", 0.3756, 0, 0.9755], ["O", "4i", 0.138, 0, 0.0964], ["O", "4i", 0.4966, 0, 0.0857], ["N", "4i", 0.0728, 0, 0.4504], ["S", "4i", 0.1786, 0, 0.9005], ["S", "4i", 0.2869, 0, 0.4057], ["S", "4i", 0.3426, 0, 0.7567], ["S", "4i", 0.453, 0, 0.2835]], "relaxed_in": "r²SCAN", "starting_structure": "a calculated one from the Materials Project"}, "ground_state": {"method": "r²SCAN", "program": "our DFT code", "energy_above_hull_meV_per_atom": 3, "magnetic_order": "none"}, "run_times": {"this_property": ["Our DFT code, r²SCAN single point with Bader charges (24 atoms, 80 k-points): 16 s on 16 vCPUs (AMD EPYC)."]}}